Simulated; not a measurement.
{"formula": "TaS2", "space_group": "R-3m", "property": "lattice thermal conductivity", "of": {"temperature_K": 300}, "method": {"name": "the phonons' Boltzmann equation by relaxation times, with three-phonon and isotope scattering but none by electrons, and wave-like tunnelling between branches, on forces from r²SCAN+rVV10", "program": "The DFT code and phono3py 4.13, with our own scripts for the force constants", "known_error": "In our tests near 300 K, some in PBEsol, crystals that were too anharmonic for this method or had imaginary modes came out at 0.3 to 4 times the measured value."}, "notes": ["As calculated, the crystal has no gap, or one of under 0.1 eV. Heat that electrons carry, which is most of a good metal's, is left out, and so is their scattering of phonons.", "Wavevectors q are in the reciprocal axes of the conventional cell.", "The values leave out spin–orbit coupling."], "caution": "Some of these results are doubtful; see the notes after them.", "structure": {"cell": {"a": 3.365, "c": 36.175}, "sites": [["Ta", "6c", 0, 0, 0.0824], ["S", "6c", 0, 0, 0.2088], ["S", "6c", 0, 0, 0.3738]], "relaxed_in": "r²SCAN+rVV10", "starting_structure": "a calculated one from the Materials Project"}, "values": {"conductivity_W_per_m_K": null}, "ground_state": {"method": "r²SCAN+rVV10", "program": "dft", "energy_above_hull_meV_per_atom": 26, "magnetic_order": "none"}, "notes_on_the_results": {"notes": ["The conductivity isn't settled, since the fitted force constants give imaginary phonons, among them one of 41i cm⁻¹ at q = (3/11, 0, 2/3) (in the Brillouin zone of R-3m), with 91% of its kinetic energy on Ta. That may be the fit's error or a real instability.", "With the imaginary modes simply left out, phono3py gives 0.83 W/(m K) at 300 K, as a mean over directions, with principal values from 0.38 to 1.1. That is by relaxation times and tunnelling, and without four-phonon scattering. It may be far off, and counts as no value. In our test in DFT, five real crystals with modes of up to 110i cm⁻¹ came out at 0.3 to 1.9 times their measured conductivities.", "A separate calculation of its harmonic spectrum, by frozen waves, found no imaginary mode at its own wavevectors.", "The remaining notes are on the crystal's structure and ground state.", "The crystal lies 26 meV per atom above another structure of this formula, a measured one (COD 9007815) in space group P6_3/mmc."]}, "run_times": {"this_property": ["Drawing of randomly displaced supercells: 1 s on 4 vCPUs (Intel Xeon).", "r²SCAN+rVV10 single point, 128 runs: from 7 s (18 atoms, 50 k-points) to 37 s (24 atoms, 40 k-points) on 16 vCPUs, summing to 35 min.", "phono3py, harmonic phonons, after a fit of force constants to given forces (6 atoms, 2,025 q-points): 10 s on 16 vCPUs (Intel Xeon).", "phono3py, phonon Boltzmann transport by relaxation times with three-phonon scattering, after a fit of force constants to given forces (6 atoms, 2,025 q-points): 1.8 min on 16 vCPUs (Intel Xeon).", "Together these used 9.8 vCPU-hours."]}}